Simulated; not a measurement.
{"formula": "Li2ThSnBr8", "space_group": "P-1", "property": "effective masses", "method": {"name": "r²SCAN+rVV10 without spin–orbit coupling or phonons, as the bare bands' conductivity masses, averaged over each edge's carriers at 300 K", "program": "The DFT code and BoltzTraP2 26.3.1", "known_error": "We have no test on the bands of thorium, whose masses depend strongly on the functional."}, "notes": ["A carrier's mass is the harmonic mean over directions.", "The distance to the next band is the least at one k-point, among the states within 0.1 eV of the edge.", "Values are capped at 50 mₑ. A heavier mass is only rough, and the interpolation's noise can make it far too light.", "In reality an actinide's 5f bands are much changed by spin–orbit coupling and by correlation, which are left out, so the figures for any edge that is made of them are only a rough guide.", "Coordinates of k are in the reciprocal axes of the conventional cell.", "The remaining notes are on the crystal's structure and ground state.", "The gap of a halide in r²SCAN+rVV10 is typically 25 to 35% too narrow, by our tests."], "caution": "Some of these results are doubtful; see the notes after them.", "values": {"electron_mass_mₑ": 2.2, "electron_masses_by_direction_mₑ": {"along c": 0.78, "at 7° from the normal to the ac plane": 16, "at 5° from the normal to the bc plane": "over 50"}, "electron_density_of_states_mass_mₑ": 6.9, "effective_density_of_conduction_states_at_300_K_per_cm3": 4.6e+20, "conduction_bottom_at": "zone-boundary point k = (0.5, 0, 0)", "distance_to_the_next_conduction_band_eV": 0.08, "hole_mass_mₑ": 1.6, "hole_masses_by_direction_mₑ": {"at 4° from c": 0.69, "at 12° from [110]": 3.9, "at 15° from [1−10]": 9.2}, "hole_density_of_states_mass_mₑ": 2.7, "effective_density_of_valence_states_at_300_K_per_cm3": 1.1e+20, "valence_top_at": "zone-boundary point k = (0, 0, 0.5)", "distance_to_the_next_valence_band_eV": 0.84}, "structure": {"cell": {"a": 6.787, "b": 6.912, "c": 8.781, "alpha": 72.38, "beta": 89.91, "gamma": 78.11}, "sites": [["Li", "2i", 0.4569, 0.354, 0.6721], ["Th", "1a", 0, 0, 0], ["Sn", "1b", 0, 0, 0.5], ["Br", "2i", 0.1177, 0.2385, 0.1822], ["Br", "2i", 0.0978, 0.2646, 0.697], ["Br", "2i", 0.39, 0.748, 0.0466], ["Br", "2i", 0.407, 0.741, 0.5651]], "relaxed_in": "r²SCAN+rVV10", "starting_structure": "a calculated one from the Alexandria database"}, "ground_state": {"method": "r²SCAN+rVV10", "program": "dft", "energy_above_hull_meV_per_atom": 60, "magnetic_order": "none"}, "notes_on_the_results": {"notes": ["Electrons, whose edge lies at the zone-boundary point k = (0.5, 0, 0): 0.78 mₑ along c, 16.0 at 7° from the normal to the ac plane and 80 at 5° from the normal to the bc plane, with a harmonic mean of 2.22. Their density-of-states mass, with all bands and valleys, is 6.92 mₑ. At the edge's own wavevector, the next band lies 0.18 eV higher. Among the states within 0.1 eV of the edge, that vertical distance falls to about 0.08 eV.", "HSE06 puts the conduction bottom at zone-boundary point k = (0, 0.5, 0), so the electrons' masses may differ from these."]}, "run_times": {"this_property": ["r²SCAN+rVV10 single point with band energies, 5 runs (12 atoms, 24 k-points): from 7 s (bands at 273 k-points) to 27 s (bands at 320 k-points) on 16 vCPUs, summing to 73 s.", "BoltzTraP2, band interpolation and Boltzmann transport (12 atoms, 7 bands, 614 irreducible k-points): 6 s on 4 vCPUs (AMD EPYC).", "Together these used 20 vCPU-minutes."]}}